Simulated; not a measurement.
{"material": "amorphous Ta₉₅La₅ oxide", "family": "optical oxide films and glasses", "design": {"base": "Ta", "second": "La", "second_percent": 5, "third": null, "third_percent": 0, "fourth": null, "fourth_percent": 0}, "nominal_atomic_percent": {"La": 1.45, "O": 71.01, "Ta": 27.54}, "method": "One cell of this glass, which learned potentials quenched from the melt and DFT then relaxed. One cell's values scatter about the glass's. Springs kept the hot anions from pairing. So fast a quench leaves more disorder than a real glass has, and the composition may really crystallise or unmix. VASP then calculated the cells in r²SCAN+rVV10 at one k-point, without spin. A cell counts as relaxed if no force is over 0.15 eV/Å. A learned potential proposes how the ions follow a strain or a field, and directions in which it slides are pinned. That can leave one cell's modulus a fifth too high. The moduli are Voigt's averages, an upper bound. Neighbours are counted within 1.32 times the cation's usual distance to its three nearest anions, and their means are over the cations. The mean bond length averages each kind of bond's median. The formation energy is from the elements' crystals and molecules, whose runs had their own cutoff and k-meshes, with no correction. The electrons' responses are plain r²SCAN's. The spectrum is of independent electrons on a finer mesh, with the empty bands raised by HSE06's shift. Tauc's line is fitted where α is 30,000 to 200,000 per cm, and no gap is given where it ends well below the cells' lowest transitions. The index is at 633 nm, from ε∞ in a finite field, with that spectrum's dispersion.", "check_against_measurements": {"summary": "Against measurements on dense films and bulk glasses of oxides and oxynitrides, this method's mean error, and its root-mean-square error in a change, were: density 1% low and 5% (45 cases); Young's modulus 18% low and 21% (29 cases); index 1% high and 3% (34 cases); dielectric constant κ 3% low and 37% (76 cases); Tauc gap 13% low and 23% (31 cases, and 1 with no value). Over amorphous materials of all sorts, they were 1% high and 2% for 50 bond lengths, and 1% high and 13% for 53 coordination numbers. No formation energy or thermal conductivity was compared.", "properties": {"density": {"bar": "met", "least_change_taken_as_resolved": "12%"}, "Young's modulus": {"bar": "missed, with an error in a change of 21% (23% among films), against a bar of 11% and 64% for predicting no change", "least_change_taken_as_resolved": "26%"}, "refractive index": {"bar": "missed, with an error in a change of 4.1% among films, against a bar of 3.5% and 19% for predicting no change", "least_change_taken_as_resolved": "7%"}, "dielectric constant κ": {"bar": "missed, with an error in a change of 37% (45% among films), against a bar of 15% and 90% for predicting no change", "least_change_taken_as_resolved": "57%"}, "Tauc gap": {"bar": "missed, with an error in a change of 23%, against a bar of 9% and 39% for predicting no change", "least_change_taken_as_resolved": "26%"}, "mean bond length": {"bar": "missed, with an error in a change of 2.7% among films, against a bar of 2% and 22% for predicting no change", "least_change_taken_as_resolved": "4%"}, "mean coordination number": {"bar": "missed, with an error in a change of 13% (15% among films), against a bar of 10% and 69% for predicting no change", "least_change_taken_as_resolved": "17%"}}}, "atoms_in_the_cell": {"La": 1, "O": 69, "Ta": 27}, "density_g_per_cm3": 7.882, "youngs_modulus_gpa": 83.333, "mean_coordination": 5.821, "mean_bond_length_angstrom": 1.993, "formation_energy_ev_per_atom": -3.058, "bulk_modulus_gpa": 74.682, "shear_modulus_gpa": 31.709, "failures": [], "structure_from_the_learned_potential": {"cubic_cell_side_angstrom": 11.204, "positions_angstrom": {"La": [[5.41, 9.224, 5.542]], "O": [[10.139, 11.179, 1.095], [5.503, 9.103, 0.617], [0.289, 5.036, 8.201], [5.702, 0.777, 4.627], [8.282, 1.921, 9.947], [0.014, 2.888, 0.402], [4.087, 5.58, 7.975], [9.819, 11.047, 9.732], [6.306, 7.398, 9.675], [10.406, 11.087, 6.723], [3.234, 8.217, 5.241], [10.394, 5.5, 0.873], [11.091, 2.385, 9.214], [8.976, 8.825, 5.548], [5.214, 2.627, 1.192], [0.222, 7.735, 4.827], [8.233, 9.324, 11.193], [5.831, 10.814, 9.707], [8.894, 3.43, 8.035], [9.273, 7.206, 10.037], [9.195, 1.627, 3.89], [9.843, 4.054, 3.02], [9.018, 7.058, 3.196], [2.531, 2.483, 0.644], [1.73, 9.726, 7.507], [9.913, 4.098, 5.701], [2.287, 4.138, 6.784], [8.873, 1.991, 1.148], [5.313, 5.611, 2.909], [5.64, 3.963, 10.029], [6.916, 2.843, 3.291], [0.198, 9.033, 10.709], [7.636, 5.124, 4.414], [1.527, 5.335, 2.155], [3.798, 2.302, 3.508], [3.16, 4.805, 4.226], [4.643, 0.11, 7.095], [2.435, 9.515, 0.935], [6.882, 4.971, 8.024], [7.427, 6.448, 1.261], [3.237, 10.12, 9.627], [4.831, 2.918, 6.046], [0.184, 2.095, 6.639], [2.413, 6.863, 9.73], [6.27, 7.282, 6.562], [7.615, 2.551, 5.86], [6.89, 0.307, 2.172], [6.144, 1.986, 8.249], [2.395, 3.97, 9.718], [11.173, 8.833, 2.338], [1.238, 10.332, 5.207], [1.318, 0.128, 2.466], [6.516, 7.99, 3.847], [4.529, 9.789, 3.562], [0.97, 0.544, 10.896], [7.371, 11.019, 6.562], [9.082, 10.081, 3.276], [2.098, 1.02, 8.328], [3.81, 1.854, 9.898], [3.496, 7.61, 2.342], [4.005, 0.334, 1.816], [7.904, 9.395, 8.638], [1.174, 2.812, 2.986], [4.323, 8.266, 8.057], [3.804, 5.06, 0.823], [2.339, 1.52, 5.568], [10.26, 8.84, 8.023], [1.791, 7.22, 7.36], [8.187, 4.463, 10.466]], "Ta": [[8.805, 5.95, 0.091], [8.97, 9.959, 6.989], [2.477, 1.554, 2.3], [8.605, 3.497, 4.423], [4.239, 3.488, 11.106], [1.593, 8.531, 5.849], [1.607, 2.017, 9.974], [2.21, 5.378, 8.378], [8.759, 0.566, 2.446], [7.28, 3.334, 9.087], [0.137, 4.066, 1.908], [3.408, 5.779, 2.553], [3.178, 3.254, 5.37], [6.666, 9.17, 10.256], [10.585, 3.585, 7.396], [0.649, 10.05, 1.109], [5.657, 1.603, 2.857], [6.243, 1.427, 6.354], [4.112, 9.464, 1.849], [1.145, 0.437, 6.625], [9.898, 1.461, 10.816], [7.002, 6.414, 3.164], [5.766, 6.45, 8.064], [9.75, 9.124, 9.792], [2.675, 8.465, 8.756], [4.284, 0.302, 8.912], [9.937, 8.459, 3.813]]}}, "structure_relaxed_by_dft": {"cubic_cell_side_angstrom": 10.889, "positions_angstrom": {"La": [[4.642, 8.865, 5.507]], "O": [[9.759, 10.728, 0.833], [5.436, 8.789, 0.632], [0.168, 4.789, 8.453], [5.604, 0.792, 4.41], [8.053, 1.835, 9.895], [0.258, 2.799, 10.84], [3.846, 5.328, 7.619], [9.503, 10.529, 9.152], [6.231, 6.979, 9.384], [10.275, 0.251, 6.64], [2.724, 7.457, 5.291], [9.906, 5.367, 0.796], [0.011, 1.999, 8.664], [8.658, 9.024, 5.396], [5.438, 2.408, 0.858], [10.712, 7.154, 4.796], [8.271, 8.276, 10.828], [5.982, 10.392, 9.374], [8.784, 3.075, 7.803], [9.336, 6.656, 9.276], [8.929, 1.874, 4.036], [9.626, 4.206, 3.037], [8.243, 7.669, 3.047], [2.594, 2.196, 0.787], [1.94, 9.443, 7.211], [9.698, 4.18, 5.727], [1.784, 4.097, 6.8], [9.353, 2.231, 1.302], [4.974, 5.535, 3.328], [5.402, 4.06, 9.566], [6.807, 3.06, 3.123], [0.571, 8.649, 10.014], [7.503, 5.449, 4.294], [1.421, 5.0, 1.847], [3.854, 2.583, 3.285], [2.512, 4.653, 4.307], [4.588, 0.028, 6.8], [2.533, 9.121, 0.893], [6.806, 4.827, 7.61], [6.981, 6.129, 1.291], [3.34, 9.947, 9.47], [4.179, 2.733, 6.036], [0.72, 2.219, 5.976], [2.619, 6.64, 9.75], [5.905, 7.006, 6.141], [7.065, 2.949, 5.728], [7.027, 0.432, 2.15], [5.877, 1.906, 8.113], [2.46, 3.821, 9.655], [10.829, 8.377, 2.118], [0.802, 9.657, 5.037], [1.222, 10.88, 2.28], [5.559, 8.199, 3.252], [3.409, 9.592, 3.781], [1.008, 0.329, 10.462], [7.293, 0.305, 6.541], [9.604, 10.298, 3.403], [2.245, 1.026, 7.884], [3.78, 1.759, 9.674], [3.155, 7.301, 2.423], [4.131, 0.27, 1.986], [7.843, 8.894, 8.271], [1.01, 2.624, 2.906], [4.195, 7.96, 7.97], [3.926, 4.868, 1.05], [2.338, 1.065, 4.746], [10.282, 8.555, 7.387], [1.472, 7.012, 7.641], [7.866, 4.435, 10.13]], "Ta": [[8.441, 6.012, 10.852], [8.701, 10.062, 6.916], [2.474, 1.382, 2.517], [8.363, 3.749, 4.402], [4.212, 3.435, 10.798], [1.124, 7.964, 5.934], [1.736, 1.852, 9.693], [2.08, 5.27, 8.426], [8.813, 0.819, 2.502], [7.167, 3.281, 8.751], [10.881, 3.801, 1.691], [3.145, 5.502, 2.672], [2.517, 3.054, 5.28], [6.576, 8.697, 10.069], [10.575, 3.432, 7.231], [0.724, 9.619, 0.95], [5.619, 1.738, 2.658], [5.85, 1.618, 6.077], [4.04, 9.075, 2.154], [1.229, 0.274, 6.243], [9.752, 1.275, 10.334], [6.558, 6.535, 3.065], [5.517, 6.186, 7.709], [9.725, 8.507, 9.146], [2.578, 8.322, 8.829], [4.471, 0.339, 8.641], [9.708, 8.442, 3.767]]}}, "run_times": ["melt and quench on the learned potential PET-MAD-S 1.6 (with VASP's single points, to correct its pressure), 6 runs (97 to 103 atoms): 5,999 to 7,327 s each on 4 vCPUs (AMD EPYC).", "r²SCAN+rVV10 relaxation in VASP, 6 runs (97 to 103 atoms): 592 to 3,291 s each on 16 vCPUs (AMD EPYC, Intel Xeon).", "r²SCAN response to a field in VASP, 4 runs (97 to 103 atoms): 1,518 to 2,676 s each on 16 vCPUs (AMD EPYC, Intel Xeon).", "r²SCAN+rVV10 force constants in VASP, 4 runs (97 to 103 atoms): 674 to 963 s each on 16 vCPUs (AMD EPYC).", "r²SCAN+rVV10 elastic constants in VASP, 6 runs (97 to 103 atoms): 985 to 1,684 s each on 16 vCPUs (AMD EPYC, Intel Xeon).", "HSE06 levels in VASP, 4 runs (97 to 103 atoms): 292 to 484 s each on 16 vCPUs (AMD EPYC).", "r²SCAN optical spectrum in VASP, 4 runs (97 to 103 atoms): 681 to 1,147 s each on 16 vCPUs (AMD EPYC)."]}